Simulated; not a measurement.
{"step": "Si–H → bare Si + H in a nearby bond, in a cell of charge +1", "site": "a dangling bond on Si, backed by three C", "place": "0.8 Å into the 4H-SiC from interface 1, the Si face, (0001), of 4H-SiC under Al₂O₃", "stack": "Al₂O₃ on 4H-SiC(0001)", "series": ["H that leaves one passivated site, to end in a nearby bond (at H158, a dangling bond on Si, backed by three C) in a stack of Al₂O₃ on 4H-SiC(0001), by the charge", "the step X–H → bare X + H in a nearby bond, in a cell of charge +1 (X is the site's own atom), at the dangling bonds in a stack of Al₂O₃ on 4H-SiC(0001)"], "model": "The clean cell has 285 atoms and is 11.1 × 11.1 Å in the plane. It repeats 12 Å of 4H-SiC and 12 Å of amorphous Al₂O₃, with no vacuum. The cell is a periodic stack of 12 Å of 4H-SiC(0001), at its own r²SCAN lattice in the plane, and 12 Å of amorphous Al₂O₃, of about 3.1 g/cm³. The channel's two faces have 13 Si–O, 7 C–Al, 6 C–O, 2 C–H and 2 Si–H bonds. The film has just enough oxygen to close every shell. The learned potentials NEP89 and PET-MAD melted the film and cooled it over about 90 ps, with restraints that kept the faces' chosen bonds, the layers and a small dipole, and kept it from crystallising. It was chosen from several such quenches for a clean gap and a weak field in the channel, in r²SCAN. r²SCAN made and undid 12 defects in it, to let it settle, and relaxed its atoms and its period. A real interface has many local structures, and this is only one model. The disorder of so small a cell leaves a built-in field of about 0.9 V/nm in the film, in HSE06, which shifts its levels with depth.", "method": "Plane-wave PAW DFT in our DFT code, with waves that fade out about a cutoff of 510 eV and end at 561, the one k-point (¼, ¼, ¼) and 0.01 eV of Gaussian smearing. A model of springs sketched routes for this step, with its possible partners and the sides from which they meet. PET-MAD and another learned potential followed those, and proposed 4 routes. The meta-GGA r²SCAN took a single point at each one's top, and relaxed the ends of the lowest 1, with all atoms free in a fixed lattice. It ran a climbing-image nudged elastic band of five inner images on 1 of them. The screened hybrid HSE06 then relaxed that route's ends and band again. The values in the double range-separated hybrid HISS are single points on HSE06's structures. A charge's periodic images are removed by this study's own solution of Komsa and Pasquarello's model for layered dielectrics. A band edge is the bulk's in the same functional, lined up by the potential in its layer. Every functional's start, top and end were solved with a search for lower electronic states. This is one step at one site of one model, and another mechanism can be lower. The energies have no vibrations, tunnelling or temperature.", "known_errors": "Against 10 measured activation energies of H₂'s reaction with dangling bonds and of the H's loss, with zero-point terms, HSE06 was 0.35 eV off on average (16% of their size). That missed our marks, but beat predicting no change between like cases. The others' mean misses were: HISS 0.36 eV (17%), r²SCAN 0.39 eV (18%). At the Si and Ge of a channel, its barriers counted from H₂ in the gas were on average 0.33 eV too low (21%), and its energies to free an H atom 0.48 eV too high (18%). Some of the measured barriers count from H₂ dissolved in the oxide, which could move that first error by 0.1 eV (6%) either way. Those are all in Si, SiGe, SiC or SiO₂, and no other material's, passivant's or step's energy was checked. This stack's HSE06 barrier for holes from 4H-SiC into amorphous Al₂O₃, at its (0001) face, is 0.25 eV (14%) under one laboratory's measurement. This stack's HSE06 barrier for electrons from 4H-SiC into amorphous Al₂O₃, at its (0001) face, is 0.89 eV (57%) under one laboratory's measurement. In 162 cases drawn at random, a wider search from another seed found a top over 0.1 eV lower in r²SCAN for 11, by up to 1.05 eV (65% of its barrier). In 124 cases, VASP's r²SCAN barrier on the same structures differed by 0.01 eV on average (0.9%).", "notes": ["In HSE06 and r²SCAN the end lies under 0.03 eV below the top, and so is hardly a minimum.", "In HSE06, HISS and r²SCAN the start has a hole in the stack's own bands, or on atoms further from the site. Its energy then may depend on this thin cell, so no barrier or reaction energy uses it.", "In HISS the top's final energy lies 0.01 eV under an end's, which stands for it."], "conventions": "The reaction energy is the end's less the start's. Each is this route's own local minimum, with the reactants or the products side by side, and their lowest form can lie well under it. Atoms keep their numbers in the clean stack, but for added ones and the site's own H, which follow those, and z runs across the layers. Each near atom is given in one periodic image, so a bond may cross the cell's edge. An IAO charge is an atom's charge in our DFT code's intrinsic atomic orbitals. This thin cell's gap is wider than the bulk's, so it can hold a carrier on atoms that it would leave in a thick layer.", "bonds_in_HSE06": {"broken": ["C127–Si139", "Si143–H286"], "formed": ["C127–H286", "Si139–H286"]}, "reverse_barrier_eV": {"HSE06": 0.01, "HISS": 0.0, "r²SCAN": 0.02}, "eV over the neutral passivated site alone and a hole at the valence edge of 4H-SiC": {"top": {"HSE06": 2.3, "HISS": 2.05, "r²SCAN": 2.68}, "end": {"HSE06": 2.29, "HISS": 2.05, "r²SCAN": 2.66}}, "paths": {"HSE06": {"distance_along_it_angstrom": [0.0, 0.74, 1.5, 2.13, 2.9, 3.71, 4.22], "uncorrected_energy_eV": [0.0, 0.43, 1.7, 1.89, 2.04, 2.16, 2.15], "lengths_angstrom": {"C127–Si139": [1.88, 1.89, 1.92, 1.94, 2.11, 2.51, 2.47], "C127–H286": [2.74, 2.4, 1.66, 1.15, 1.11, 1.09, 1.1], "Si139–H286": [3.4, 2.99, 2.5, 2.15, 1.79, 1.69, 1.69], "Si143–H286": [1.49, 1.47, 1.55, 1.76, 2.32, 2.64, 2.79]}}, "r²SCAN": {"distance_along_it_angstrom": [0.0, 0.65, 1.4, 1.96, 2.64, 3.33, 3.86], "uncorrected_energy_eV": [0.0, 0.38, 1.93, 2.12, 2.31, 2.37, 2.36], "lengths_angstrom": {"C127–Si139": [1.89, 1.89, 1.92, 1.95, 2.21, 2.58, 2.57], "C127–H286": [2.75, 2.39, 1.64, 1.16, 1.11, 1.09, 1.1], "Si139–H286": [3.4, 2.96, 2.46, 2.09, 1.75, 1.68, 1.68], "Si143–H286": [1.49, 1.48, 1.54, 1.76, 2.23, 2.51, 2.71]}}}, "hydrogen's_vibrations_in_r²SCAN": {"moving_atoms_with_all_others_held": ["H286"], "harmonic_modes_per_cm": {"start": [788, 807, 2131], "top": [263, 1027, 3002], "end": [506, 1044, 2929]}, "note": "The top's unstable mode needs atoms that are held here, so it isn't among these, and the top's zero-point term keeps a mode too many.", "zero_point_energy_to_add_eV": {"barrier": {"H": 0.035, "D": 0.025}, "reverse_barrier": {"H": -0.012, "D": -0.008}, "reaction_energy": {"H": 0.047, "D": 0.033}}}, "electrons_in_HSE06": {"gap of 4H-SiC, eV": 3.13, "start": {"iao_charges": {"H286": -0.12, "Si143": 0.94, "C127": -1.09, "Si139": 1.28}, "hirshfeld_spins": {"C15": 0.16, "O173": 0.15, "C1": 0.14, "O166": 0.14}}, "top": {"iao_charges": {"H286": 0.14, "Si143": 0.8, "C127": -0.93, "Si139": 1.37}, "hirshfeld_spins": {"Si143": 0.58}, "localised orbitals over the valence edge of 4H-SiC": [{"eV": 0.25, "spin": "up", "filling": 1.0, "largest_shares": {"Si143": 0.5, "C126": 0.08}}, {"eV": 2.67, "spin": "down", "filling": 0.0, "largest_shares": {"Si143": 0.45}}]}, "end": {"iao_charges": {"H286": 0.15, "Si143": 0.81, "C127": -0.95, "Si139": 1.37}, "hirshfeld_spins": {"Si143": 0.58}, "localised orbitals over the valence edge of 4H-SiC": [{"eV": 0.24, "spin": "up", "filling": 1.0, "largest_shares": {"Si143": 0.5, "C126": 0.08}}, {"eV": 2.67, "spin": "down", "filling": 0.0, "largest_shares": {"Si143": 0.45}}]}}, "ends_in_HSE06": {"start": [{"atom": "H286", "bonds_angstrom": {"Si143": 1.491}}, {"atom": "Si143", "bonds_angstrom": {"H286": 1.491, "C131": 1.87, "C127": 1.886, "C126": 1.887}, "bond_angles_degrees": [107.6, 108.2, 109.5, 110.0, 110.3, 111.2]}, {"atom": "C127", "bonds_angstrom": {"Si144": 1.873, "Si139": 1.885, "Si143": 1.886, "Si112": 1.893}, "bond_angles_degrees": [108.2, 108.6, 109.4, 109.8, 110.1, 110.6]}, {"atom": "Si139", "bonds_angstrom": {"O154": 1.665, "C123": 1.867, "C124": 1.882, "C127": 1.885}, "bond_angles_degrees": [106.7, 107.9, 108.5, 110.3, 110.8, 112.5]}], "end": [{"atom": "H286", "bonds_angstrom": {"C127": 1.1, "Si139": 1.692}, "bond_angles_degrees": [122.8]}, {"atom": "Si143", "bonds_angstrom": {"C131": 1.871, "C126": 1.881, "C127": 1.892}, "bond_angles_degrees": [104.0, 110.5, 112.5]}, {"atom": "C127", "bonds_angstrom": {"H286": 1.1, "Si143": 1.892, "Si144": 1.892, "Si112": 1.905}, "bond_angles_degrees": [85.2, 95.7, 110.8, 112.8, 113.6, 136.2]}, {"atom": "Si139", "bonds_angstrom": {"O154": 1.603, "H286": 1.692, "C123": 1.789, "C124": 1.833}, "bond_angles_degrees": [74.1, 102.0, 115.8, 117.2, 118.8, 118.8]}]}, "near_atoms_in_HSE06_angstrom": {"start": {"H286": [2.04, -1.63, 1.6], "C127": [0.76, -0.38, -0.48], "Si139": [-0.94, -0.9, 0.13], "Si144": [1.18, 1.35, 0.12], "O154": [-0.86, -0.94, 1.8], "C124": [-2.21, 0.34, -0.49], "Si112": [0.77, -0.37, -2.37], "Si143": [2.07, -1.6, 0.11], "C128": [-0.09, 2.61, -0.47], "O159": [1.05, 1.44, 1.78], "Si140": [-1.79, 2.06, 0.12], "C123": [-1.37, -2.62, -0.47], "C94": [-0.94, -0.87, -3.0], "Si109": [-2.22, 0.36, -2.38], "C99": [1.19, 1.35, -3.01], "C132": [2.89, 1.83, -0.47], "C126": [1.63, -3.33, -0.5], "Si108": [-1.37, -2.6, -2.37], "Si138": [-0.07, -3.82, 0.11], "C131": [3.77, -1.11, -0.49], "C98": [2.05, -1.6, -3.02], "Si149": [-3.94, -0.09, 0.13], "Al274": [-0.14, -2.4, 3.1], "O153": [0.09, -3.8, 1.79], "Si147": [4.18, 0.6, 0.16], "Si111": [1.63, -3.32, -2.39], "Si148": [-3.11, -3.09, 0.11], "O162": [4.21, 0.47, 1.76], "Si116": [3.76, -1.11, -2.37], "Si142": [2.93, -4.55, 0.09], "O257": [1.24, -3.42, 3.89]}, "top, those over 0.1 Å from the start": {"H286": [0.0, 0.0, 0.0], "C127": [0.93, -0.26, -0.51], "Si139": [-1.33, -1.02, 0.26], "Si144": [1.32, 1.49, 0.12], "O154": [-0.98, -0.95, 1.83], "O159": [1.25, 1.58, 1.74], "C132": [2.98, 1.92, -0.5], "Al274": [-0.13, -2.49, 3.19]}, "end, those over 0.1 Å from the start": {"H286": [-0.16, 0.02, -0.4], "C127": [0.89, -0.26, -0.55], "Si139": [-1.3, -1.02, 0.28], "Si144": [1.28, 1.46, 0.13], "O159": [1.18, 1.52, 1.76], "Al274": [-0.12, -2.47, 3.19]}}, "run_times": ["r²SCAN relaxation in our DFT code (285 atoms): 49 s on 16 vCPUs (AMD EPYC).", "r²SCAN single point with a search for lower states in our DFT code (285 atoms): 80 s on 16 vCPUs (AMD EPYC).", "sketches of the reaction's routes from a model of springs: 4 s on 2 vCPUs (Intel Xeon).", "searches for saddles and their ends with a learned potential, and not DFT (285 atoms): 23 s on one shared H100.", "r²SCAN single point in our DFT code, 4 runs (285 atoms): 56 to 152 s each on 16 vCPUs (AMD EPYC, AMD EPYC 9755).", "r²SCAN relaxation of a reaction's end in our DFT code, 2 runs (285 atoms): 127 to 505 s each on 16 vCPUs (AMD EPYC, Intel Xeon).", "search of the reaction's routes with the learned potential PET-MAD (285 atoms): 1,250 s on 16 vCPUs (AMD EPYC).", "r²SCAN elastic band in our DFT code (285 atoms): 72 s on one H100.", "r²SCAN single point with a search for lower states in our DFT code, 3 runs (285 atoms): 12 to 17 s each on one H100.", "HSE06 relaxation in our DFT code (285 atoms): 221 s on 16 vCPUs (AMD EPYC).", "HSE06 single point with a search for lower states in our DFT code (285 atoms): 33 s on one H200.", "HSE06 relaxation of a reaction's end in our DFT code, 2 runs (285 atoms): 36 to 61 s each on one H100.", "HSE06 elastic band in our DFT code (285 atoms): 219 s on one H100.", "HSE06 single point with a search for lower states in our DFT code, 3 runs (285 atoms): 33 to 46 s each on one H100.", "HISS single point with a search for lower states in our DFT code, 3 runs (285 atoms): 43 to 46 s each on one H100.", "HISS single point with a search for lower states in our DFT code (285 atoms): 75 s on one H200.", "r²SCAN displacements of hydrogen in our DFT code, 3 runs (285 atoms): 172 to 344 s each on 16 vCPUs (AMD EPYC, Intel Xeon)."]}